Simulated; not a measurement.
{"formula": "HgMn(SCN)4", "space_group": "I-4", "property": "effective masses", "method": {"name": "r²SCAN without spin–orbit coupling or phonons, as the bare bands' conductivity masses, averaged over each edge's carriers at 300 K", "program": "The DFT code and BoltzTraP2 26.3.1", "known_error": "We have no test on magnets or on bands as narrow as its holes', whose masses depend strongly on the functional, and whose real carriers often hop as small polarons."}, "notes": ["A carrier's mass is the harmonic mean over directions.", "The distance to the next band is the least at one k-point, among the states within 0.1 eV of the edge.", "The masses are averaged over magnetic domains.", "The moments are held in their order, which a real crystal may have lost at 300 K. Another order, even of nearly the same energy, can halve or double a heavy mass.", "The remaining notes are on the crystal's structure and ground state.", "r²SCAN can choose the wrong magnetic order, or give one to a crystal that really has none."], "caution": "The crystal's structure or ground state is in some doubt; see the notes after the results.", "values": {"electron_mass_mₑ": 3.0, "electron_masses_by_direction_mₑ": {"in the ab plane": 2.5, "along c": 5.0}, "electron_density_of_states_mass_mₑ": 2.4, "effective_density_of_conduction_states_at_300_K_per_cm3": 9.6e+19, "distance_to_the_next_conduction_band_of_its_spin_eV": 0.0, "hole_mass_mₑ": 8.6, "hole_masses_by_direction_mₑ": {"in the ab plane": 14, "along c": 5.0}, "hole_density_of_states_mass_mₑ": 7.6, "effective_density_of_valence_states_at_300_K_per_cm3": 5.3e+20, "distance_to_the_next_valence_band_of_its_spin_eV": 0.18}, "structure": {"cell": {"a": 11.345, "c": 4.422}, "sites": [["Hg", "2a", 0, 0, 0], ["Mn", "2c", 0, 0.5, 0.25], ["C", "8g", 0.0785, 0.271, 0.8799], ["N", "8g", 0.0481, 0.3565, 0.0048], ["S", "8g", 0.1237, 0.1534, 0.7003]], "relaxed_in": "r²SCAN", "starting_structure": "a calculated one from the Materials Project"}, "ground_state": {"method": "r²SCAN", "program": "dft", "energy_above_hull_meV_per_atom": 260, "magnetic_order": "antiferromagnetic"}, "notes_on_the_results": {"notes": ["The magnetic cell is twice as large as the crystal's primitive cell. That folds the bands, so the next band can be the same one, brought from another wavevector.", "The remaining notes are on the crystal's structure and ground state.", "Without a U, the gap in r²SCAN of a compound with moments on an open d shell can be several times too narrow."]}, "run_times": {"this_property": ["r²SCAN single point with band energies, 7 runs (28 atoms, 80 k-points, spin-polarised): from 25 s (bands at 1 k-point) to 2.9 min (bands at 320 k-points) on 16 vCPUs (AMD EPYC), summing to 11 min.", "BoltzTraP2, band interpolation and Boltzmann transport (28 atoms, 14 bands, 278 irreducible k-points): 14 s on 4 vCPUs (AMD EPYC).", "Together these used 2.9 vCPU-hours."]}}